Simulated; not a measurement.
{"material": "amorphous Ga₈Se₆₂S₃₀", "family": "selector and phase-change alloys", "design": {"base": "Se", "second": "S", "second_percent": 30, "third": "Ga", "third_percent": 8, "fourth": null, "fourth_percent": 0}, "nominal_atomic_percent": {"Ga": 8.0, "S": 30.0, "Se": 62.0}, "method": "One cell of this glass, which learned potentials quenched from the melt and DFT then relaxed. One cell's values scatter about the glass's. The melts were cooled under a load, which was chosen to bring six trial glasses near their measured densities. So fast a quench leaves more disorder than a real glass has, and the composition may really crystallise or unmix. VASP then calculated the cells in r²SCAN+rVV10 at one k-point, without spin. A learned potential proposes how the ions follow a strain or a field, and directions in which it slides are pinned. That can leave one cell's modulus a fifth too high. The moduli are Voigt's averages, an upper bound. Neighbours are counted within 0.4 Å of the sum of their covalent radii but not across four-membered rings, and their means are over the atoms. The mean bond length averages each kind of bond's median. The formation energy is from the elements' crystals and molecules, with no correction. The electrons' responses are plain r²SCAN's. The spectrum is of independent electrons on a finer mesh, with the empty bands raised by HSE06's shift. Tauc's line is fitted where α is 100,000 to 400,000 per cm. The index is at 1550 nm, from that spectrum alone. The index leaves out the defects' absorption, below the Tauc gap or under 0.25 eV in r²SCAN. A nearly gapless cell's index can be a fifth from the others'.", "check_against_measurements": {"summary": "Against measurements on chalcogenide films and glasses, this method's mean error, and its root-mean-square error in a change, were: density 3% low and 4% (32 cases, and 1 with no value); Young's modulus 14% low and 20% (32 cases); index 7% high and 11% (18 cases); dielectric constant κ 4% high and 24% (8 cases, and 2 with no value); Tauc gap 22% low and 29% (27 cases). Over amorphous materials of all sorts, they were 1% high and 2% for 50 bond lengths, and 1% high and 13% for 53 coordination numbers. Between like materials the Tauc gap did no better than predicting no change. There were too few cases to judge dielectric constant κ. No formation energy or thermal conductivity was compared.", "properties": {"density": {"bar": "met", "least_change_taken_as_resolved": "10%"}, "Young's modulus": {"bar": "missed, with an error in a change of 20%, against a bar of 13% and 44% for predicting no change", "least_change_taken_as_resolved": "22%"}, "refractive index": {"bar": "missed, with an error in a change of 11%, against a bar of 3.5% and 22% for predicting no change", "least_change_taken_as_resolved": "13%"}, "mean bond length": {"bar": "missed, with an error in a change of 2.7% among films, against a bar of 2% and 22% for predicting no change", "least_change_taken_as_resolved": "4%"}, "mean coordination number": {"bar": "missed, with an error in a change of 13% (15% among films), against a bar of 10% and 69% for predicting no change", "least_change_taken_as_resolved": "17%"}}, "failed": {"Tauc gap, between like materials": "an error in a change of 29%, against a bar of 9% and 24% for predicting no change"}}, "atoms_in_the_cell": {"Ga": 8, "S": 30, "Se": 62}, "density_g_per_cm3": 3.796, "youngs_modulus_gpa": 17.666, "mean_coordination": 2.22, "mean_bond_length_angstrom": 2.298, "formation_energy_ev_per_atom": -0.025, "bulk_modulus_gpa": 13.129, "shear_modulus_gpa": 6.924, "failures": [], "structure_from_the_learned_potential": {"cubic_cell_side_angstrom": 14.093, "positions_angstrom": {"Ga": [[12.21, 1.695, 5.152], [10.138, 1.187, 7.98], [7.923, 0.039, 12.639], [13.509, 2.693, 8.079], [8.901, 0.653, 4.647], [13.909, 1.487, 2.483], [2.755, 1.506, 1.269], [0.541, 4.218, 4.9]], "S": [[7.123, 4.361, 4.091], [13.039, 4.9, 10.63], [7.528, 11.842, 3.508], [0.39, 10.0, 6.492], [13.825, 1.08, 6.527], [10.02, 5.481, 9.037], [3.821, 6.809, 9.993], [0.679, 1.937, 0.476], [9.605, 12.654, 13.297], [4.131, 10.353, 9.563], [7.405, 1.056, 0.553], [8.918, 12.978, 6.116], [5.983, 1.01, 6.309], [12.971, 11.644, 10.967], [11.594, 2.292, 9.293], [1.164, 12.487, 2.895], [1.008, 6.229, 3.891], [7.481, 6.201, 3.308], [4.945, 4.251, 6.858], [10.727, 13.237, 7.081], [10.589, 2.861, 13.228], [12.95, 3.253, 3.583], [7.861, 4.761, 12.009], [4.395, 1.81, 10.197], [11.787, 8.703, 4.827], [9.224, 8.553, 7.304], [7.598, 9.685, 7.531], [2.465, 3.005, 4.615], [9.273, 6.768, 4.176], [10.641, 5.357, 3.627]], "Se": [[3.241, 12.924, 6.052], [10.1, 0.49, 2.556], [10.541, 9.141, 0.769], [14.064, 12.233, 6.76], [2.36, 6.106, 8.461], [12.208, 13.95, 3.455], [2.967, 2.198, 8.614], [4.54, 3.094, 1.67], [10.031, 2.457, 5.861], [12.3, 8.452, 13.524], [1.01, 2.479, 9.902], [5.433, 13.023, 6.812], [13.874, 5.274, 0.31], [4.234, 9.816, 7.343], [6.223, 7.166, 0.031], [10.322, 10.372, 5.094], [2.783, 5.433, 2.793], [0.398, 6.506, 11.079], [8.157, 10.989, 13.019], [3.796, 9.971, 13.233], [13.699, 7.477, 1.077], [1.89, 9.196, 12.124], [12.768, 12.042, 0.316], [9.685, 11.263, 9.718], [10.855, 5.536, 1.457], [6.051, 2.737, 14.032], [5.554, 8.715, 12.395], [8.442, 9.782, 3.7], [0.904, 11.581, 0.933], [8.542, 1.746, 11.104], [1.534, 5.475, 12.877], [6.981, 4.725, 6.313], [5.849, 8.205, 7.049], [9.485, 3.669, 0.805], [3.971, 11.869, 2.519], [3.625, 6.039, 6.476], [8.991, 9.599, 11.18], [4.213, 13.712, 10.62], [11.91, 10.575, 9.407], [6.579, 1.043, 4.18], [7.961, 0.918, 8.975], [2.004, 10.531, 10.123], [12.408, 13.813, 10.29], [2.638, 13.465, 12.378], [4.461, 5.011, 11.055], [1.816, 12.835, 8.0], [8.623, 7.132, 9.034], [11.022, 5.582, 11.073], [6.211, 11.457, 1.812], [3.363, 7.377, 1.632], [8.175, 6.79, 12.907], [6.661, 4.815, 10.187], [4.797, 8.361, 3.252], [3.976, 13.844, 0.159], [6.469, 12.337, 11.879], [13.677, 4.818, 6.97], [11.519, 10.969, 1.952], [1.953, 1.005, 3.624], [13.27, 0.793, 12.167], [11.58, 0.881, 13.834], [3.578, 10.072, 4.146], [13.681, 9.767, 4.466]]}}, "structure_relaxed_by_dft": {"cubic_cell_side_angstrom": 14.105, "positions_angstrom": {"Ga": [[12.301, 1.94, 5.132], [10.421, 1.139, 7.935], [8.049, 13.866, 12.344], [13.597, 2.822, 8.045], [8.872, 0.716, 4.808], [13.869, 1.834, 2.45], [2.63, 1.499, 1.219], [0.692, 4.415, 4.92]], "S": [[7.314, 4.38, 4.283], [13.096, 4.961, 10.599], [7.441, 12.425, 3.12], [14.103, 9.937, 6.635], [13.9, 1.215, 6.493], [9.933, 5.263, 9.236], [3.884, 6.704, 10.003], [0.622, 2.253, 0.44], [9.616, 12.392, 13.085], [3.949, 10.29, 9.646], [7.334, 0.691, 0.4], [8.826, 13.125, 6.347], [5.871, 0.98, 6.565], [12.913, 11.647, 11.294], [11.747, 2.311, 9.306], [1.623, 11.819, 3.431], [1.373, 6.473, 4.075], [7.113, 6.033, 3.172], [5.147, 4.204, 7.052], [10.799, 13.185, 6.965], [10.182, 2.524, 13.465], [13.012, 3.593, 3.631], [7.756, 4.607, 12.374], [4.55, 1.684, 9.91], [11.375, 8.999, 4.713], [9.034, 8.3, 7.159], [7.449, 9.462, 7.421], [2.544, 3.063, 4.598], [8.874, 7.182, 3.409], [10.45, 5.918, 3.354]], "Se": [[3.027, 12.945, 6.384], [10.063, 0.131, 2.765], [10.741, 9.32, 0.583], [13.915, 12.199, 6.862], [2.353, 6.011, 8.553], [12.344, 0.087, 3.466], [3.023, 2.079, 8.395], [4.545, 2.999, 1.122], [10.098, 2.544, 5.899], [12.447, 8.502, 13.385], [1.251, 2.679, 9.796], [5.285, 12.991, 6.987], [14.097, 5.336, 0.396], [4.019, 9.705, 7.466], [6.157, 7.139, 0.067], [9.922, 10.624, 4.792], [3.166, 5.831, 2.921], [0.397, 6.581, 11.125], [8.06, 10.812, 12.958], [3.848, 10.028, 13.292], [13.807, 7.567, 1.033], [1.89, 9.159, 12.342], [13.713, 11.727, 0.473], [9.739, 10.998, 9.66], [10.947, 5.503, 1.26], [5.703, 1.881, 13.557], [5.501, 8.653, 12.394], [8.577, 10.479, 2.733], [1.194, 10.482, 1.719], [8.677, 1.58, 10.983], [1.639, 5.521, 12.854], [7.094, 4.984, 6.452], [5.607, 8.06, 7.083], [9.626, 3.494, 1.208], [3.799, 12.211, 3.3], [3.552, 5.7, 6.498], [8.765, 9.408, 11.022], [4.1, 13.706, 10.567], [12.039, 10.448, 9.709], [6.488, 1.158, 4.45], [8.277, 0.519, 8.921], [1.846, 10.415, 10.304], [12.566, 13.75, 10.39], [2.308, 13.8, 12.14], [4.472, 4.923, 11.153], [1.515, 12.796, 8.289], [8.59, 6.975, 9.025], [11.02, 5.404, 11.184], [6.302, 12.848, 1.35], [3.46, 7.813, 1.684], [8.173, 6.659, 13.061], [6.709, 4.584, 10.442], [5.37, 8.972, 2.554], [3.074, 13.441, 0.214], [6.372, 12.226, 11.836], [13.748, 4.977, 6.98], [11.726, 11.372, 1.548], [1.895, 1.157, 3.635], [13.272, 0.823, 12.28], [11.485, 0.687, 13.828], [4.64, 10.271, 4.34], [13.479, 9.738, 4.548]]}}, "run_times": ["melt and quench on a learned NEP in LAMMPS, and an anneal on PET-MAD-S 1.6, 6 runs (100 atoms): 732 to 1,389 s each on 4 vCPUs (AMD EPYC, Intel Xeon).", "r²SCAN+rVV10 relaxation in VASP, 6 runs (100 atoms): 1,047 to 2,803 s each on 16 vCPUs (AMD EPYC, Intel Xeon).", "r²SCAN response to a field in VASP, with no result, 3 runs: 96 to 123 s each on 16 vCPUs (Intel Xeon).", "r²SCAN+rVV10 elastic constants in VASP, 5 runs (100 atoms): 972 to 1,997 s each on 16 vCPUs (AMD EPYC, Intel Xeon).", "HSE06 levels in VASP, 4 runs (100 atoms): 181 to 587 s each on 16 vCPUs (AMD EPYC, Intel Xeon).", "r²SCAN optical spectrum in VASP, 4 runs (100 atoms): 471 to 974 s each on 16 vCPUs (AMD EPYC, Intel Xeon).", "r²SCAN response to a field in VASP (100 atoms): 3,052 s on 16 vCPUs (AMD EPYC).", "a step, with no result: 284 s on 16 vCPUs (Intel Xeon).", "r²SCAN+rVV10 elastic constants in VASP, with no result: 691 s on 16 vCPUs (AMD EPYC)."]}